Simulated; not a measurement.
{"formula": "Ag2InAsS4", "space_group": "P1", "property": "Pockels effect", "method": {"name": "r²SCAN perturbation theory for χ⁽²⁾, the Raman tensors, the Born charges and the vibrations at Γ, in a clamped cell at 0 K and at low optical frequency", "program": "The DFT code, with our own scripts for combining those by Veithen, Gonze and Ghosez's formula", "known_error": "In our tests on three crystals whose gaps in r²SCAN are under 1.5 eV, CdSe's r was 0.9 times the measured one, GaAs's 1.4 times, and CuCl's had the wrong sign."}, "notes": ["r is in Voigt's notation, with x along a and y in the plane of a and b. Symmetry gives the entries that aren't listed, and all change sign in the inverted crystal.", "Each largest value is over all polarisations of the light and directions of the field. The field's sense, which isn't given, is the one that makes r positive, and its parts' signs follow that.", "A field E changes the refractive index n by −n³rE/2.", "The electrons' and the ions' parts are given for the six largest entries only.", "The remaining notes are on the crystal's structure and ground state.", "r²SCAN puts Cu's and Ag's filled d levels too high, so such a compound's gap is typically 0.6 to 1.1 eV too narrow, and can close."], "caution": "The crystal's structure or ground state is in some doubt; see the notes after the results.", "values": {"largest_r_pm_per_V": 14.9, "largest_n3r_pm_per_V": 426, "largest_n3r_over_the_permittivity_along_the_field_pm_per_V": 23.9, "of_the_largest_r": {"light_polarised": "at θ = 68° from z and φ = 18° from x", "field": "at θ = 63° from z and φ = 22° from x", "electrons_part_pm_per_V": 6.92, "ions_part_pm_per_V": 8.0, "clamped_permittivity_along_the_field": 19.5, "vibrations_that_give_most": [{"frequency_cm-1": 56, "part_pm_per_V": 1.51, "kinetic_energy": "81% on Ag"}, {"frequency_cm-1": 252, "part_pm_per_V": 1.37, "kinetic_energy": "89% on S"}]}, "of_the_largest_n3r_over_the_permittivity": {"light_polarised": "at θ = 42° from z and φ = −133° from x", "field": "at θ = 56° from z and φ = −134° from x", "refractive_index": 3.102, "r_pm_per_V": 13.4, "electrons_part_pm_per_V": 7.66, "ions_part_pm_per_V": 5.75, "clamped_permittivity_along_the_field": 16.8, "vibrations_that_give_most": [{"frequency_cm-1": 289, "part_pm_per_V": 2.3, "kinetic_energy": "77% on S, 11% on In and 11% on As"}, {"frequency_cm-1": 56, "part_pm_per_V": 1.17, "kinetic_energy": "81% on Ag"}]}, "r_pm_per_V": {"r11": 11.3, "r32": 7.01, "r43": 6.62, "r31": 5.63, "r12": 5.08, "r53": 4.93, "r21": 4.0, "r13": 3.6, "r61": 3.27, "r22": 3.25, "r41": -2.67, "r51": 2.13, "r33": -1.97, "r52": -1.95, "r42": 1.93, "r23": 1.39, "r62": 1.35, "r63": -1.31}, "electrons_parts_pm_per_V": {"r11": 5.98, "r32": 4.61, "r43": 4.68, "r31": 2.07, "r12": 1.62, "r53": 2.49}, "ions_parts_pm_per_V": {"r11": 5.3, "r32": 2.4, "r43": 1.95, "r31": 3.56, "r12": 3.46, "r53": 2.45}, "refractive_indices_for_light_polarised": {"at θ = 78° from z and φ = −171° from x": 3.007, "at θ = 61° from z and φ = 92° from x": 3.071, "at θ = 32° from z and φ = −60° from x": 3.188}}, "structure": {"cell": {"a": 4.104, "b": 6.75, "c": 6.445, "alpha": 82.16, "beta": 72.65, "gamma": 92.71}, "sites": [["Ag", "1a", 0, 0, 0], ["Ag", "1a", 0.2006, 0.7935, 0.5744], ["In", "1a", 0.501, 0.4928, 0.0589], ["As", "1a", 0.7913, 0.2636, 0.5277], ["S", "1a", 0.2399, 0.1362, 0.2927], ["S", "1a", 0.5733, 0.8304, 0.8388], ["S", "1a", 0.8697, 0.5737, 0.3101], ["S", "1a", 1.0244, 0.3683, 0.7815]], "relaxed_in": "r²SCAN", "starting_structure": "a calculated one from the Alexandria database"}, "ground_state": {"method": "r²SCAN", "program": "dft", "energy_above_hull_meV_per_atom": 67, "magnetic_order": "none"}, "notes_on_the_results": {"notes": ["The electrons' response keeps r²SCAN's own gap, which is about 0.9 eV on its k-mesh, though a mesh can miss the band edges. The cell is clamped, as above its acoustic resonances, so the part that a piezoelectric strain adds is left out.", "The product n³r is largest for about the same light and field as r.", "The remaining notes are on the crystal's structure and ground state.", "The crystal's relaxation moved far from the starting structure."]}, "run_times": {"this_property": ["r²SCAN DFPT Raman tensors and χ⁽²⁾ with their ground state (8 atoms, 96 k-points, 672-point k-mesh for the density and further k-points of its own for the field's response): 9.5 min on 16 vCPUs (Intel Xeon).", "r²SCAN DFPT Γ-point phonons, permittivity and Born charges with their ground state (8 atoms, 160 k-points, further k-points of its own for the field's response): 3.1 min on 16 vCPUs (Intel Xeon).", "Together these used 3.4 vCPU-hours."]}}